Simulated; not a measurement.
{"formula": "Mn3Ru4Ga", "space_group": "Pmmm", "property": "magnetocrystalline anisotropy and orbital moments", "method": {"name": "r²SCAN with spin–orbit coupling, in the projected form, by second variation, summed by tetrahedra", "program": "dft", "known_error": "On 20 ferromagnetic metals in our tests, given their measured structures and orders, it had the measured easy direction for 16 and the anisotropy constant within a factor of two for 10, but another order can reverse its sign. r²SCAN has no unique form for spins that can tilt. On 60 random magnets with small cells, in the DFT code but with smearing, older PAW data and coarser k-meshes, the spin–orbit part in its multicollinear form, which we trust less, differed from the projected form's by a median of 21%, and had the other sign for 6. In the projected form, second variation came within 10% of self-consistent runs for 56 of the 58 of those that had both."}, "notes": ["These values belong to the calculated collinear order, which may well not be the real one, and another order would have others.", "The anisotropy field is 2K/M, the magnetic hardness is √(K/μ₀M²), and the bound on the energy product is for a coercivity as large as that field.", "The anisotropy is for 0 K, and includes the dipolar energy. We haven't tested the orbital moments against measurements.", "The remaining notes are on the crystal's structure and ground state.", "r²SCAN can give a metal moments that are too large, or that the real one lacks, and can choose the wrong order.", "r²SCAN's large moments on Mn made several metals' volumes over 5% too large in our tests."], "structure": {"cell": {"a": 3.03, "b": 4.2, "c": 8.412}, "sites": [["Mn", "1a", 0, 0, 0], ["Mn", "2r", 0, 0.5, 0.2497], ["Ru", "1f", 0.5, 0.5, 0], ["Ru", "1h", 0.5, 0.5, 0.5], ["Ru", "2s", 0.5, 0, 0.2454], ["Ga", "1c", 0, 0, 0.5]], "relaxed_in": "r²SCAN", "starting_structure": "a calculated one from the Alexandria database"}, "values": {"anisotropy_constant_MJ_per_m3": 1.69, "anisotropy_energy_meV_per_magnetic_atom": 0.38, "easy_axis": "a", "hard_axis": "c", "direction_is_clear_of_the_k_point_error": true, "anisotropy_field_T": 11, "magnetic_hardness_parameter": 3.85, "bound_on_the_energy_product_kJ_per_m3": 29, "spin_magnetisation_T": 0.38, "orbital_moments_μB": {"spins along a": {"Mn1": 0.031, "Mn2": 0.028, "Ru1": 0.003, "Ru2": 0.032}, "spins along b": {"Mn1": 0.03, "Mn2": 0.025, "Ru1": 0.014, "Ru2": 0.024}}}, "ground_state": {"method": "r²SCAN", "program": "dft", "energy_above_hull_meV_per_atom": 26, "magnetic_order": "ferrimagnetic"}, "notes_on_the_results": {"notes": ["In the calculated order, spins are opposed in all of the Mn1–Mn2 pairs at 2.97 Å and in none of the Mn1–Mn1 pairs at 3.03 Å. An element's sites are numbered as they come in the structure. The real crystal's pattern can be another.", "Spin–orbit coupling is added to the collinear state by second variation. In r²SCAN the spin moments within atomic spheres are Mn1 −3.26, Mn2 3.46, Ru1 −0.11, Ru2 −0.09 μB.", "The easiest direction is a. Spins along b cost 0.377 meV per magnetic atom more, and along c, the hardest, 0.392. The barrier between the first two is K = 1.69 MJ/m³, to within about 0.07 from the k-points and how they are summed.", "In meV per magnetic atom, the energy along b less that along a is made of +0.277 from spin–orbit coupling in second variation with smearing, +0.030 from removing the smearing and +0.070 from the dipolar fields between the atoms (without a sample's shape). Half the change in each element's spin–orbit energy is Mn −0.044, Ru +0.304, Ga +0.003. That splits what two elements cause together equally between them, and would add up to the first part if second order were exact.", "Orbital moments are means over a site's atoms, projected on orthogonalised (Löwdin) atomic orbitals, in second variation, and positive where parallel to the atom's spin.", "The dipolar part is summed over the spin density of the run without spin–orbit coupling. It leaves out each atom's field on itself, taking an atom to be all the points that lie nearest to it. With touching spheres as the atoms, it would be +0.068 meV per magnetic atom, in place of +0.070.", "In its projected form, r²SCAN sees the spin density only along the direction that is being tested, so a tilt of the spins away from that direction has no exchange field.", "The finest k-mesh has 3,920 points. The directions' energies are summed on it by tetrahedra, which have no smearing but converge more slowly with the k-mesh. The density, the spin and orbital moments and the elements' shares have a Gaussian smearing of 0.1 eV. The PAW data and the cutoff, of 528 eV, are the defaults of the DFT code."]}, "run_times": {"this_property": ["r²SCAN single point (8 atoms, 490 k-points, spin-polarised): 28 s on 4 vCPUs (Intel Xeon).", "NumPy and SciPy, dipolar sum over the spin density: 4 s on 4 vCPUs (Intel Xeon).", "r²SCAN single point with force-theorem magnetic anisotropy, continued from the converged state (8 atoms, 490 k-points, 3,920-point k-mesh for the non-self-consistent bands, spin-polarised): 4.9 min on 4 vCPUs (Intel Xeon).", "Together these used 22 vCPU-minutes."]}}